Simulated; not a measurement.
{"formula": "Hf3Au2Ga4", "space_group": "C2/m", "property": "optical response and colour of a metal", "method": {"name": "r²SCAN", "program": "dft", "known_error": "In our tests on 21 metals, its reflectance near 633 nm missed the measured one by 4 percentage points in the median, but by 19 to 28 in copper, TiN and AuAl₂, and in an earlier test by 38 in VN."}, "notes": ["The spectrum is that of independent particles, without local fields or spin–orbit coupling. The free electrons' damping isn't calculated, but taken as 0.1 eV. The transitions between bands are smeared by 0.1 eV, and their lifetimes, which would smooth peaks and dips, are left out.", "A reflectance is a flat surface's at normal incidence, and the colour is that of its mirror reflection in daylight. They and ε are means over polarisations. The film is free-standing and has that mean ε, and the sunlight is AM1.5G. The sphere is far smaller than the wavelength, and a value for a range is a mean over photon energy.", "r²SCAN puts the filled d bands of Au too high, so any transitions from them begin too low, in a true metal by some tenths of an eV.", "The lowest plasmon is taken as the first energy at which ε₁ rises through zero with an ε₂ under 2, or under 5 if that zero is sharp. The strongest peak of energy loss can lie far higher. Over 8 eV ε₁ often grazes zero, so the plasmon can be many eV wide, and another zero could have counted. Its energy hasn't been tested against measurement."], "structure": {"cell": {"a": 9.865, "b": 4.391, "c": 8.22, "beta": 117.44}, "sites": [["Hf", "2a", 0, 0, 0], ["Hf", "4i", 0.3397, 0, 0.3255], ["Au", "4i", 0.3761, 0, 0.7128], ["Ga", "4i", 0.063, 0, 0.3972], ["Ga", "4i", 0.2761, 0, 0.9464]], "relaxed_in": "r²SCAN", "starting_structure": "a calculated one from the Alexandria database"}, "values": {"unscreened_plasma_energy_of_free_electrons_eV": 3.7, "least_unscreened_plasma_energy_over_polarisations_eV": 2.93, "polarisation_of_plasmon_and_onset": "in the direction in which the crystal conducts best", "lowest_plasmon_eV": 15.13, "interband_onset_eV": null, "reflectance_percent": {"450 nm": 50, "550 nm": 51, "633 nm": 52, "650 nm": 53}, "permittivity_at_633_nm": {"ε1": 4.3, "ε2": 22}, "interband_ε2": {"0.5 eV": 43, "0.75 eV": 30, "1 eV": 29, "1.25 eV": 26, "1.5 eV": 27, "2 eV": 21, "3 eV": 17, "5 eV": 12}, "colour_CIELAB": {"L*": 77, "a*": 1, "b*": 2, "C*": 2}, "sunlight_absorbed_by_an_opaque_piece_percent": 46, "daylight_through_a_10_nm_film_percent": 22, "width_of_hyperbolic_range_eV": 0.0, "absorption_of_a_small_sphere_in_water_um2_per_um3": {"400 to 700 nm": 12, "700 to 1350 nm": 4.5}, "mean_interband_ε2_from_800_to_2500_nm": 30}, "ground_state": {"method": "r²SCAN", "program": "dft", "energy_above_hull_meV_per_atom": 59, "magnetic_order": "none"}, "notes_on_the_results": {"notes": ["The free electrons' plasma energy is 3.70 eV (4.7 at 46° from a, 3.2 along b and 2.9 at 18° from c). The plasmon is given for light polarised in the direction in which the crystal conducts best. That polarisation's ε₁ first rises through zero at 1.43 eV, but with an ε₂ of 26 that is too damped to count as a plasmon. The lowest zero that is sharp, or has little loss, is the plasmon at 15.13 eV.", "For light polarised in the direction in which the crystal conducts best, the ε₂ of the transitions between bands is already over 1 at 0.3 eV, the lowest energy that is looked at, so no onset is given. A clear window, in which it stays under 1 just above the plasmon, is looked for only where the plasmon lies under 5 eV.", "At 633 nm, depending on the polarisation, the reflectance runs from 50 to 56%, a contrast of 6 points.", "The absorption of a small sphere of it in water has no strong, clear peak between 0.5 and 5 eV, but rises to 46 μm² per μm³ by 5 eV. The sphere's plasmon needs ε₁ near −3.5 and a small ε₂.", "From 0.47 eV to 1.45 eV, ε₁ is negative for one polarisation and positive for another, and that is the widest of several such stretches. But to count as hyperbolic it has to be larger in size than ε₂ in both, and no such range is 0.05 eV wide. Within that stretch it comes nearest at 0.81 eV, where ε is −13 + 37i nearly perpendicular to the bc plane and 9.4 + 26i along b."]}, "run_times": {"this_property": ["r²SCAN single point with independent-particle optics (9 atoms, 400 k-points, 200-point k-mesh for the optics, 147 bands, k·p interpolation between the k-points): 81 s on 4 vCPUs (AMD EPYC)."]}}